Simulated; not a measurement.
{"formula": "CsI", "space_group": "Pm-3m", "property": "surface energy and band edges", "of": {"face": "(2 1 1)", "termination": "CsI, with CsI at 1.85 Å beneath it as cut"}, "method": {"name": "r²SCAN+rVV10 on a slab, with HSE06 for the band edges that are marked so", "program": "dft", "known_error": "In our tests on ten faces, ionisation energies were on average 0.4 eV off in HSE06 and 0.8 in r²SCAN, and up to 1.1 and 1.7 too low (MgO), and seven faces' affinities 0.3 and 0.4 eV off on average, and up to 0.9 and 1.2; the surface energy is untested."}, "notes": ["The band edges are the crystal's own, and leave out the face's states in the gap.", "The cut breaks 15.9 Cs–I (3.93 Å) bonds per nm², for the two new faces together.", "The slab is bare and stoichiometric. A learned potential (PET-OMat) chose its cut and starting positions, from which r²SCAN+rVV10 relaxed it, with its middle held. A reconstruction may have been missed.", "The remaining notes are on the crystal's structure and ground state.", "The gap of a halide in r²SCAN+rVV10 is typically 25 to 35% too narrow, by our tests.", "With spin–orbit coupling a gap in r²SCAN+rVV10 is usually too narrow, so it needn't be nearer the real one than the gap without."], "caution": "Some of these results are doubtful; see the notes after them.", "structure": {"cell": {"a": 4.536}, "sites": [["Cs", "1a", 0, 0, 0], ["I", "1b", 0.5, 0.5, 0.5]], "relaxed_in": "r²SCAN+rVV10", "starting_structure": "a measured one from the Crystallography Open Database", "slab": {"atoms": 22, "thickness_A": 20.4, "surface_cell": {"a": 6.42, "b": 7.86, "gamma": 90.0}}}, "values": {"surface_energy_J_per_m2": 0.23, "ionisation_energy_eV": 5.45, "electron_affinity_eV": 0.92, "ionisation_energy_hse06_eV": 5.8, "electron_affinity_hse06_eV": 0.84, "gap_at_face_eV": 4.41, "empty_surface_states_below_conduction_bottom_eV": 0.11, "tensile_surface_stress_averaged_over_directions_N_per_m": 0.1, "outer_atoms_move_out_from_slab_middle_A": {"I": 0.02, "Cs": -0.06}}, "measured": ["Measured on CsI (Pm-3m): electron affinity 0.1 eV.", "Measured on CsI (Pm-3m): ionisation energy 6.4 eV (photoemission threshold)."], "ground_state": {"method": "r²SCAN+rVV10", "program": "dft", "energy_above_hull_meV_per_atom": 0, "magnetic_order": "none"}, "notes_on_the_results": {"notes": ["The lowest of the face's empty states lies only 1.03 eV under the vacuum level, and so may reach well outside the face.", "The values leave out spin–orbit coupling, which takes the crystal's gap from 4.53 to 4.28 eV, and can move both band edges.", "Another cut of this face gives 0.23 J/m².", "The remaining notes are on the crystal's structure and ground state.", "Only estimates put some other structures of this formula higher, so one may still be lower. They rest partly on stored DFT results in the DFT code's r²SCAN, shifted by a fit to the scale of the DFT code's r²SCAN+rVV10, and partly on a structure that a learned potential relaxed, and DFT didn't."]}, "run_times": {"this_property": ["The learned potential PET-OMat, first guess at the structure, which DFT may not use (2 atoms): 11 s on 4 vCPUs (Intel Xeon).", "The learned potential PET-OMat, screening and relaxations of candidate slabs, 3 runs (at most 128 atoms): from 12 s (1 face) to 37 s (8 faces) on 16 vCPUs, summing to 63 s.", "r²SCAN+rVV10 relaxation in a fixed cell, 3 runs (cell with vacuum): from 23 s (10 atoms, 12 k-points, 3 steps) to 31 s (12 atoms, 9 k-points, 4 steps) on 4 vCPUs (AMD EPYC), summing to 85 s.", "r²SCAN+rVV10 relaxation in a fixed cell, 7 runs (cell with vacuum): from 9 s (14 atoms, 12 k-points, 2 steps) to 35 s (20 atoms, 9 k-points, 4 steps) on 16 vCPUs, summing to 2.4 min.", "r²SCAN+rVV10 single point, 16 runs: from 6 s (2 atoms, 160 k-points) to 39 s (20 atoms, 16 k-points, cell with vacuum) on 4 vCPUs, summing to 5.3 min.", "r²SCAN+rVV10 single point, 3 runs (cell with vacuum): from 14 s (22 atoms, 12 k-points) to 30 s (44 atoms, 6 k-points) on 16 vCPUs (AMD EPYC), summing to 65 s.", "r²SCAN+rVV10 single point with band energies, 5 runs (cell with vacuum): from 12 s (14 atoms, 20 k-points, bands at 22 k-points) to 91 s (44 atoms, 6 k-points, bands at 17 k-points) on 16 vCPUs (AMD EPYC), summing to 2.7 min.", "r²SCAN+rVV10 single point with band energies, 2 runs (2 atoms, bands at 1 k-point): 4 s (54 k-points) and 4 s (5×5×5 k-mesh) on 4 vCPUs (Intel Xeon).", "HSE06 single point with band energies (2 atoms, 54 k-points, bands at 1 k-point): 6 s on 16 vCPUs (AMD EPYC).", "HSE06 single point, 5 runs (cell with vacuum): from 12 s (10 atoms, 6 k-points) to 40 s (32 atoms, 2 k-points) on 16 vCPUs (AMD EPYC), summing to 1.7 min.", "Together these used 2.9 vCPU-hours.", "These runs were for 5 cuts of its faces together."]}}